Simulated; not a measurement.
{"formula": "Tl4YCl7", "space_group": "C2/m", "property": "effective masses", "method": {"name": "r²SCAN+rVV10 without spin–orbit coupling or phonons, as the bare bands' conductivity masses, averaged over each edge's carriers at 300 K", "program": "The DFT code and BoltzTraP2 26.3.1", "known_error": "Without spin–orbit coupling, masses in compounds of Tl, Pb, Bi, Po or At can be far off, and in our tests on two lead chalcogenides were about four times the measured ones or more."}, "notes": ["A carrier's mass is the harmonic mean over directions.", "The distance to the next band is the least at one k-point, among the states within 0.1 eV of the edge.", "Spin–orbit coupling on its heavy atoms can change the masses markedly.", "Coordinates of k are in the reciprocal axes of the conventional cell.", "The remaining notes are on the crystal's structure and ground state.", "The gap of a halide in r²SCAN+rVV10 is typically 25 to 35% too narrow, by our tests.", "With spin–orbit coupling a gap in r²SCAN+rVV10 is usually too narrow, so it needn't be nearer the real one than the gap without."], "caution": "The crystal's structure or ground state is in some doubt; see the notes after the results.", "structure": {"cell": {"a": 19.876, "b": 5.243, "c": 7.209, "beta": 104.93}, "sites": [["Tl", "4i", 0.3042, 0, 0.7767], ["Tl", "4i", 0.4169, 0, 0.3673], ["Y", "2a", 0, 0, 0], ["Cl", "2b", 0, 0.5, 0], ["Cl", "4i", 0.0752, 0, 0.3545], ["Cl", "4i", 0.1174, 0, 0.8949], ["Cl", "4i", 0.2733, 0, 0.338]], "relaxed_in": "r²SCAN+rVV10", "starting_structure": "a calculated one from the Alexandria database"}, "values": {"electron_mass_mₑ": 0.83, "electron_masses_by_direction_mₑ": {"along b": 0.52, "at 25° from c": 0.77, "at 18° from [101]": 2.6}, "electron_density_of_states_mass_mₑ": 0.91, "effective_density_of_conduction_states_at_300_K_per_cm3": 2.2e+19, "conduction_bottom_at": "zone-boundary point k = (0, 0, 0.5)", "distance_to_the_next_conduction_band_eV": 0.18, "hole_mass_mₑ": 1.6, "hole_masses_by_direction_mₑ": {"along b": 0.95, "at 27° from [101]": 1.9, "at 24° from [10−1]": 4.2}, "hole_density_of_states_mass_mₑ": 2.6, "effective_density_of_valence_states_at_300_K_per_cm3": 1.1e+20, "valence_top_at": "near k = (0, 0.44, 0)", "distance_to_the_next_valence_band_eV": 0.26}, "ground_state": {"method": "r²SCAN+rVV10", "program": "dft", "energy_above_hull_meV_per_atom": 62, "magnetic_order": "none"}, "notes_on_the_results": {"notes": ["The remaining notes are on the crystal's structure and ground state.", "The crystal's strongest bonds, judged by their lengths, formed layers before its relaxation, and now form a three-dimensional network."]}, "run_times": {"this_property": ["r²SCAN+rVV10 single point with band energies, 5 runs (12 atoms, 36 k-points): from 6 s (bands at 256 k-points) to 28 s (bands at 320 k-points) on 16 vCPUs, summing to 85 s.", "r²SCAN+rVV10 single point with band energies (12 atoms, 36 k-points, bands at 1 k-point): 12 s on 4 vCPUs (Intel Xeon).", "BoltzTraP2, band interpolation and Boltzmann transport (12 atoms, 5 bands, 563 irreducible k-points): 5 s on 4 vCPUs (AMD EPYC).", "Together these used 24 vCPU-minutes."]}}